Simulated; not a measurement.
{"formula": "C14H18N2S6", "space_group": "P-1", "property": "relaxed structure and formation energy", "method": {"name": "r²SCAN+rVV10", "program": "dft", "known_error": "On molecular and organic crystals with hydrogen in our tests, none with a Hubbard U, it put 14 formation energies 0.1 eV per atom below their measured enthalpies, and made volumes 5% too small, on average. Its competing phases and elements may have used any of our builds. Put on one zero, their energies agreed within 0.13 meV per atom in nine of ten, but about one magnetic run in fifty ended in another state."}, "notes": ["The hull is built from a list of measured and predicted phases of these elements, in the same method. Most of those were relaxed by a learned potential and then loosely by DFT, which in a few left the potential's cell as it was.", "The formation energy leaves out zero-point energy, which matters with so much hydrogen.", "The cohesive energy is relative to free atoms, and not to free molecules.", "An organic compound can lie far above the hull and still keep, since its bonds change only over high barriers.", "The groups are judged by their atoms' distances, and leave out bonds to metals.", "A label such as C1 counts that element's sites, in the structure's order.", "The formation energy is relative to graphite, H₂ molecules, N₂ molecules and orthorhombic S₈.", "Our list of phases has no other structure of this formula, so none was compared."], "caution": "Some of these results are doubtful; see the notes after them.", "values": {"formation_energy_eV_per_atom": -0.046, "energy_above_hull_meV_per_atom": 147, "cohesive_energy_eV_per_atom": 4.5, "band_gap_eV": 1.0, "gap_is_direct": false, "least_direct_gap_eV": 1.12, "density_g_per_cm3": 1.6, "volume_Å3_per_atom": 10.54, "magnetic_order": "none", "covalent_groups_of_non_metals_per_formula_unit": {"C14H18N2S6": 1}, "dimensions_of_bonding": 0, "is_polar": false, "nearest_neighbours_Å": {"C–H": 1.09, "C–N": 1.37, "C–C": 1.38, "C–S": 1.64}, "neighbours": {"C1": "2 H at 1.09 Å (110° apart), 1 N at 1.46 Å and 1 C at 1.52 Å (N–C–C 110°)", "C2 and C3": "2 H at 1.09 to 1.10 Å (106 to 107° apart) and 2 C at 1.52 Å (C–C–C 112 to 113°)", "C4": "3 H at 1.09 Å and 1 C at 1.52 Å", "C5": "1 N at 1.38 Å, 1 C at 1.45 Å (N–C–C 111°) and 1 S at 1.65 Å", "C6": "1 N at 1.37 Å and 2 S at 1.64 and 1.76 Å", "C7": "2 C at 1.38 and 1.45 Å (124° apart) and 1 S at 1.74 Å", "H1, H2, H3, H4, H5, H6, H7, H8 and H9": "1 C at 1.09 to 1.10 Å", "N": "3 C (1 at 1.37, 1 at 1.38 and 1 at 1.46 Å)", "S1 and S2": "1 C at 1.64 to 1.65 Å", "S3": "2 C at 1.74 and 1.76 Å (91° apart)"}, "lowest_mixture_of_other_formulas": [{"formula": "(NH4)2S5", "space_group": "P2_1/c", "share_of_atoms": 0.375, "formation_energy_eV_per_atom": -0.3, "structure_is_from": "the Materials Project"}, {"formula": "CH4", "space_group": "I-43m", "share_of_atoms": 0.312, "formation_energy_eV_per_atom": -0.258, "structure_is_from": "the Materials Project"}, {"formula": "C", "share_of_atoms": 0.287}, {"formula": "S", "share_of_atoms": 0.025}], "energy_above_that_mixture_meV_per_atom": 147}, "measured": ["Measured at 100 K: a = 4.437 Å, b = 7.095 Å, c = 14.093 Å, α = 91.20°, β = 95.95° and γ = 97.19° (Organic & biomolecular chemistry, 2015; COD 7154565). The relaxed volume is 3.6% smaller. In the measured cell, the relaxed fractional coordinates put every atom but H within 0.09 Å of its measured place, and every H within 0.26 Å. A measured place of H is often rough, above all where it was found with X-rays, which hardly see H and put it too near the atom that it is bonded to.", "Measured: volume 10.94 Å³/atom (100 K, diffraction)."], "structure": {"cell": {"a": 4.355, "b": 7.037, "c": 13.911, "alpha": 91.22, "beta": 94.84, "gamma": 96.58}, "sites": [["C", "2i", -0.0089, 0.46, 0.2546], ["C", "2i", 0.001, 0.2881, 0.4125], ["C", "2i", 0.1906, 0.3768, 0.3344], ["C", "2i", 0.2071, 0.2189, 0.4952], ["C", "2i", 0.2461, 0.4265, 0.1026], ["C", "2i", 0.3308, 0.7204, 0.1867], ["C", "2i", 0.4511, 0.5356, 0.0419], ["H", "2i", 0.0742, 0.169, 0.5548], ["H", "2i", 0.1216, 0.422, 0.7176], ["H", "2i", 0.1385, 0.6062, 0.5601], ["H", "2i", 0.1633, 0.8311, 0.619], ["H", "2i", 0.182, 0.6501, 0.7804], ["H", "2i", 0.3178, 0.2693, 0.3026], ["H", "2i", 0.3295, 0.1018, 0.4712], ["H", "2i", 0.3622, 0.4918, 0.366], ["H", "2i", 0.3837, 0.3338, 0.5237], ["N", "2i", 0.1823, 0.5378, 0.1798], ["S", "2i", 0.1089, 0.199, 0.0843], ["S", "2i", 0.3147, 0.8811, 0.2726], ["S", "2i", 0.4467, 0.232, 0.9116]], "relaxed_in": "r²SCAN+rVV10", "before_relaxation": {"source": "a measured one from the Crystallography Open Database", "space_group": "P-1", "cell": {"a": 4.437, "b": 7.095, "c": 14.093, "alpha": 91.2, "beta": 95.95, "gamma": 97.19}, "sites": [["C", "2i", 0.0003, 0.4551, 0.2501], ["C", "2i", 0.0128, 0.2889, 0.4077], ["C", "2i", 0.198, 0.3722, 0.3296], ["C", "2i", 0.216, 0.2213, 0.4909], ["C", "2i", 0.2468, 0.424, 0.1], ["C", "2i", 0.3385, 0.7158, 0.1854], ["C", "2i", 0.4524, 0.5348, 0.041], ["H", "2i", 0.0913, 0.1699, 0.5384], ["H", "2i", 0.1007, 0.4454, 0.7234], ["H", "2i", 0.1019, 0.6154, 0.5688], ["H", "2i", 0.1322, 0.8173, 0.6191], ["H", "2i", 0.1558, 0.6434, 0.7786], ["H", "2i", 0.2992, 0.2733, 0.3026], ["H", "2i", 0.3272, 0.1249, 0.4683], ["H", "2i", 0.3546, 0.4711, 0.3576], ["H", "2i", 0.3571, 0.3266, 0.5185], ["N", "2i", 0.1883, 0.5338, 0.1766], ["S", "2i", 0.1045, 0.1998, 0.0793], ["S", "2i", 0.3263, 0.8734, 0.2709], ["S", "2i", 0.4415, 0.2348, 0.9102]]}}, "notes_on_the_results": {"notes": ["DFT reaches this structure both by itself and after a learned potential has taken the relaxation's first steps. No distortion of lower symmetry was looked for, except any that an order of spins or orbitals brings, so the crystal may be unstable against one.", "The strongest bonds, judged by their lengths, form separate C₁₄H₁₈N₂S₆ groups, and the shortest contact between those is H–H at 2.10 Å. Between atoms other than H it is C–C at 3.40 Å.", "No moments survive from a start with parallel spins.", "The band gap is indirect, from the zone-boundary point k = (0, 0.5, −0.5) to the zone-boundary point k = (0.5, 0, 0). The least direct gap lies at a point near k = (0.11, 0.24, 0.45). Here k is in the reciprocal axes of the conventional cell.", "In our tests on crystals of molecules, so narrow a gap in r²SCAN+rVV10 was typically 25 to 40% narrower than HSE06's, which may itself be too narrow."]}, "run_times": {"relaxation_and_ground_state": ["The learned potential PET-MAD, first guess at the structure, which DFT may not use (40 atoms): 19 s on 4 vCPUs (Intel Xeon).", "r²SCAN+rVV10 single point, 2 runs (40 atoms, spin-polarised): 7 s (30 k-points) and 13 s (24 k-points) on 16 vCPUs (AMD EPYC).", "r²SCAN+rVV10 relaxation, 3 runs (40 atoms): from 14 s (96 k-points, 2 steps) to 19 s (24 k-points, 12 steps) on 16 vCPUs (AMD EPYC), summing to 48 s.", "r²SCAN+rVV10 single point with band energies, 3 runs (40 atoms, 30 k-points): from 8 s (bands at 45 k-points) to 16 s (bands at 95 k-points) on 16 vCPUs (AMD EPYC), summing to 33 s.", "Together these used 28 vCPU-minutes."]}}